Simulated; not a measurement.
{"property": "capture of carriers at a defect's level", "host": "Hf₀.₅Zr₀.₅O₂ in hafnia's polar orthorhombic form, with Hf and Zr in alternate (001) planes", "formula": "HfZrO4", "space_group": "Pc", "defect": "an interstitial O next to an interstitial O", "symbol": "O_i–O_i", "level": "(-2/-3)", "method": "Every value is calculated by DFT, and not measured, in our plane-wave PAW DFT code. Each is under its method's name: the screened hybrid HSE06; DD-r²SCAN, which is r²SCAN with a share of 1/ε∞ = 0.205 of unscreened exact exchange; the middle-range hybrid HISS; or plain r²SCAN, whose gap is too narrow. The cell has 144 sites, on r²SCAN's lattice, with one mean-value k-point and smooth cutoffs centred on 510 eV (HSE06 and HISS) and 540 eV (DD-r²SCAN and r²SCAN). Each charge's start came from a search of many sites, shapes and spins in r²SCAN and HSE06, on an earlier build. HSE06 relaxed those starts. To find two states that a downhill path joins, one charge's structure is then given the other charge and relaxed. Each method relaxed both states at those spins, and followed each along the line through the minima, with closed shells kept unpolarised. Lower electronic states were searched for at both minima's structures, and not at the other points. The points take a looser SCF tolerance than the default, which moved a test's energy by under 0.2 meV. Where the carrier leaves its orbital on the defect, the difference of the two curves is extended as a straight line. Levels have Kumagai and Oba's correction (Phys. Rev. B 89, 195205), and count from that method's own band edges. The ions beyond the cell are added, as a second vibration that a point charge displaces, to the relaxation energies, Huang–Rhys factors, light, barriers and cross-sections. Cross-sections follow Alkauskas, Yan and Van de Walle (Phys. Rev. B 90, 075202), on each method's anharmonic curves. All take HSE06's electron–phonon coupling with the bands within 26 meV of the edge, uncorrected for the cell's charge, and a point charge's Sommerfeld factor at HSE06's harmonic mean mass. That analysis is by our own code. There is no spin–orbit coupling, dispersion term, vibrational entropy or narrowing of the gap by vibrations.", "lab_check": {"result": "This kind missed most of the marks that were set before it was compared with measurements. Only its levels passed. The figures are HSE06's, mostly for Si, Ge and GaN, and no gate oxide or silicon nitride was checked.", "levels": "Passed in HSE06 and DD-r²SCAN, and missed in the other two. 55 of 57 were found, and missed by 0.13 eV on average (10% of the gap), and by up to 0.67. DD-r²SCAN's missed by 0.13, HISS's by 0.18 and r²SCAN's by 0.28. Differences within a host missed by 0.14 eV, which is 90% of their mean size, though those over 0.2 eV had the right sign in 93% of pairs. The only three in oxides (Ga₂O₃ and ZnO) were all about 0.4 eV too shallow (34 to 71% of their depth). HSE06's gaps of GaN and AlN are 8% too narrow, and the other hybrids' 5 to 16% too wide. Oxides' gaps may be further off.", "relaxation_energies": "Missed. 20 were too large by 0.17 eV on average (53% of the measured mean), as an offset and not a factor, and the other hybrids' were larger still. In GaN about 0.07 eV of that comes from how the measured ones are defined. Changes within a host were good to 28%, and those over 0.1 eV had the right sign in 96% of pairs. Ten phonon energies were 37% too low, largely as they leave out the ions beyond the cell.", "light": "Missed. All 16 energies were too low, by 0.45 eV on average (17%; DD-r²SCAN's missed by 12% and HISS's by 11%) and by up to 1.3 in ZnO, though changes over 0.2 eV within a host all had the right sign. Ten widths in GaN were within 11% on average, but their order was unreliable.", "cross_sections": "Missed badly. 30 of 44 got a value. The 16 that release under three times their relaxation energy were off by a median factor of 10, and by up to 10⁵. The other 14 were off by a median factor of about 6,000, and by up to 10¹⁰ or more, nearly all too low, as were all 7 at attractive centres.", "barriers": "Missed. The cross-sections' own had a value for only 11, which missed by 0.02 eV on average, or as much as their size. Of the 16 classical barriers on the curves, 8 were under 0.1 eV, and the rest were 0.12 to 2.3 eV. So a high barrier or a small cross-section here doesn't show that the real capture is slow."}, "known_error": "A random sample, of 69 levels of 25 defects, was repeated in HSE06 in a cell about twice as large, at one k-point. In gaps over 2 eV the levels moved by 0.3% of the gap on average, the relaxation energies by 1.5% of their mean and the barriers by 5% of theirs. In narrower gaps those were 1.3%, 7% and 27%, the last mostly in a few cases. Cross-sections typically moved under twofold, but at worst by over 10⁵ (in Ge). By the later, fuller set of those repeats, about one in nine distances between the minima, and one in seven Huang–Rhys factors, moved by 10% or more. Searching 26 crossings in all coordinates changed their barriers by about 20% of their mean, and lowered 5 by over 0.1 eV. In a small cell, VASP's HSE06 repeated 172 sums of the two relaxation energies to 0.3% of their mean in the wider gaps, and to 0.5% in the narrower. In one more it ended in another electronic state, and was 55% higher. A barrier that rests on an extended curve is rough. Searching 61 defects again, with three times the random moves, found a lower state at 7 of their 183 stable charges (4%).", "definitions": "Q is the mass-weighted distance along the straight line from the higher charge's minimum (x = 0) to the lower's (x = 1). A charge's relaxation energy is its energy at the other's structure above its own minimum. Its phonon energy is from the cell's curvature along Q about that minimum, and its Huang–Rhys factor counts the phonons in its relaxation. A barrier on the curves is the least classical energy at which the two states meet, with the carrier at its band's edge. Tunnelling or a crossing off the line can make a real activation energy far lower, and a repulsive centre's field adds to it. Marcus's is (released − λ)²/4λ, for the mean relaxation energy λ, where the two are within twofold. A capture is inverted if it releases more than the final charge's relaxation energy. Light's energies are vertical ones, between the level and that band's edge. They're given where they lie in the gap and both charges keep the carrier on the defect, and don't show that it glows. A width is at half height, for a Gaussian. It takes one vibration along the line for all those in the cell, and so is narrower than they would give wherever soft and stiff ones both take part. A cross-section is for direct capture by many phonons alone, into one final structure, and is the coefficient over √(3kT/m), with the density-of-states mass. It leaves out capture through excited or hydrogen-like states, other vibrations, Auger capture and light, so a real one can be far larger. The carrier is taken to be in its band, though many oxides trap holes by themselves. A host's atom between the sites, with an empty site beside it, has sometimes just swung aside by about 1 Å, with its bonds whole. A small v is a vacancy.", "notes_with_values_in_HSE06_unless_they_name_another_method": ["In this host HSE06 traps a hole with no defect, about 0.35 eV from its band's edge. So a defect binds one only by as much as its level is deeper than that.", "Some of these results are doubtful; see the notes after them."], "band_gap_eV": {"HSE06": 5.62, "DD-r²SCAN": 6.33, "HISS": 6.49, "r²SCAN": 4.47}, "level_above_valence_band_eV": {"HSE06": 5.68, "DD-r²SCAN": 6.09, "HISS": 6.38, "r²SCAN": 2.13}, "distance_between_the_minima_u½Å": {"HSE06": 1.73, "DD-r²SCAN": 1.72, "HISS": 1.51, "r²SCAN": 5.34}, "longest_move_of_an_atom_Å": {"HSE06": 0.17, "DD-r²SCAN": 0.17, "HISS": 0.15, "r²SCAN": 0.62}, "part_of_each_relaxation_energy_from_ions_beyond_the_cell_eV": 0.29, "states": [{"charge": -2, "net_spin_μB": 0, "structure_in_HSE06": "One O lies between the sites, with 2 Hf at 2.06 to 2.07 Å, 1 Zr at 2.10 Å and 5 O at 2.31 to 2.64 Å. One O lies between the sites, with 2 Zr at 2.04 to 2.11 Å, 2 Hf at 2.08 to 2.86 Å and 4 O at 2.31 to 2.56 Å. One O lies 0.80 Å from a 3-fold site of O, with 1 O at 1.42 Å, 2 Zr at 2.09 to 2.14 Å and 1 Hf at 2.78 Å. A 3-fold site of O is empty, 1.31 Å from the O, 1.03 Å from the O and 4.14 Å from the O. Of the host's other atoms, these have drawn apart: Zr–O from 2.16 to 2.95 Å.", "relaxation_energy_eV": {"HSE06": 0.84, "DD-r²SCAN": 0.91, "HISS": 0.95, "r²SCAN": 2.11}, "phonon_energy_meV": {"HSE06": 40, "DD-r²SCAN": 42, "HISS": 50, "r²SCAN": 46}, "Huang_Rhys_factor": {"HSE06": 18.0, "DD-r²SCAN": 18.0, "HISS": 17.0, "r²SCAN": 43.0}}, {"charge": -3, "net_spin_μB": 1, "structure_in_HSE06": "One O lies between the sites, with 2 Hf at 2.06 to 2.08 Å, 1 Zr at 2.09 Å and 5 O at 2.31 to 2.63 Å. One O lies between the sites, with 2 Zr at 2.05 to 2.10 Å, 2 Hf at 2.08 to 2.83 Å and 5 O at 2.31 to 2.64 Å. One O lies 0.81 Å from a 3-fold site of O, with 1 O at 1.42 Å, 2 Zr at 2.09 to 2.14 Å and 1 Hf at 2.77 Å. A 3-fold site of O is empty, 1.32 Å from the O, 1.02 Å from the O and 4.14 Å from the O. Of the host's other atoms, these have drawn apart: Zr–O from 2.16 to 2.95 Å.", "relaxation_is_a_rough_one_from_an_extended_curve_in": "HSE06, DD-r²SCAN, HISS and r²SCAN", "relaxation_energy_eV": {"HSE06": 0.6, "DD-r²SCAN": 0.7, "HISS": 0.7, "r²SCAN": 3.44}, "phonon_energy_meV": {"HSE06": 31, "DD-r²SCAN": 35, "HISS": 45, "r²SCAN": 26}, "Huang_Rhys_factor": {"HSE06": 13.0, "DD-r²SCAN": 15.0, "HISS": 13.0, "r²SCAN": 120.0}}], "electron_capture": {"reaction": "O_i–O_i(-2) + e⁻ → O_i–O_i(-3)", "centre": "repulsive", "energy_released_eV": {"HSE06": -0.06, "DD-r²SCAN": 0.24, "HISS": 0.11, "r²SCAN": 2.34}, "barrier_rests_on_an_extended_curve_in": "HSE06, DD-r²SCAN and r²SCAN", "barrier_on_the_curves_eV": {"DD-r²SCAN": 0.08}, "Marcus's_barrier_eV": {"HSE06": 0.21, "DD-r²SCAN": 0.1, "HISS": 0.16, "r²SCAN": 0.02}, "absorbed_light_that_frees_the_carrier_eV": {"HSE06": 0.78, "DD-r²SCAN": 1.16, "HISS": 1.06, "r²SCAN": 4.44}, "direct_multiphonon_cross_section_at_300_K_cm²": {"HSE06": 4.3e-21, "DD-r²SCAN": 6.5e-19, "HISS": 2.7e-20}, "its_range_among_the_hybrids_in_decades": 2.2, "in_HSE06": {"coupling_eV_per_u½Å": 0.055, "coupling_taken_at": "O_i–O_i(-3)", "Sommerfeld_factor_at_300_K": 0.0004, "coefficient_at_300_K_cm³_per_s": 3.8e-14, "cross_section_cm²": {"150 K": 3.3e-24, "450 K": 9.2e-20}, "its_activation_energy_near_300_K_eV": 0.22}}, "hole_capture": {"reaction": "O_i–O_i(-3) + h⁺ → O_i–O_i(-2)", "centre": "attractive", "energy_released_eV": {"HSE06": 5.68, "DD-r²SCAN": 6.09, "HISS": 6.38, "r²SCAN": 2.13}, "barrier_on_the_curves_eV": {"HSE06": "over 2.5", "DD-r²SCAN": "over 2.5", "HISS": "over 2.5", "r²SCAN": 0.0}, "Marcus's_barrier_eV": {"HSE06": "over 2.5", "DD-r²SCAN": "over 2.5", "HISS": "over 2.5", "r²SCAN": 0.04}, "emitted_light_eV": {"HSE06": 4.84, "DD-r²SCAN": 5.18, "HISS": 5.43}, "its_width_at_0_K_eV": {"HSE06": 0.53, "DD-r²SCAN": 0.55, "HISS": 0.57}, "doubts_on_the_cross_section": "In HSE06 the capture releases over three times its relaxation energy, where one vibration gives far too little, and other routes usually take over. The coupling along the line is very weak, as it is where symmetry forbids it, so other vibrations, or a band just past the edge, may carry the capture. An attractive centre often captures much faster through its hydrogen-like states.", "direct_multiphonon_cross_section_at_300_K_cm²": {"HSE06": "under 1e-24", "DD-r²SCAN": "under 1e-24", "HISS": "under 1e-24"}, "in_HSE06": {"coupling_eV_per_u½Å": 0.0032, "coupling_taken_at": "O_i–O_i(-3)", "Sommerfeld_factor_at_300_K": 27.0}}, "agreement_between_methods": {"the_level_lies": {"outside the gap": "HSE06", "in the gap's upper half": "DD-r²SCAN and HISS", "in the gap's lower half": "r²SCAN"}, "the_lower_barrier_on_the_curves_is": {"the electron's": "HSE06, DD-r²SCAN and HISS", "the hole's": "r²SCAN"}, "the_electron's_capture_is": {"not inverted": "HSE06, DD-r²SCAN, HISS and r²SCAN"}, "the_hole's_capture_is": {"inverted": "HSE06, DD-r²SCAN, HISS and r²SCAN"}, "range_of_λ_among_the_hybrids_as_percent_of_its_mean": 14}, "atoms_in_HSE06": {"orbital_that_takes_the_carrier": "By Löwdin's projections at x = 0.5 and one k-point, which can make like atoms differ, it has 38% on Zr7 (mostly d), 8% on Zr5 (mostly d), 8% on Zr8 (mostly d) and 6% on Hf3 (mostly d), and 78% on the half of the atoms that is furthest from the defect.", "bonds_and_near_distances_that_change_most_Å_from_-2_to_-3": ["Zr6–O13 2.292 → 2.155", "Hf3–O11 2.288 → 2.365", "O13–Zr7 2.136 → 2.212", "Zr7–O10 2.159 → 2.230", "Hf3–O9 2.137 → 2.077", "Zr7–O14 2.012 → 2.072"], "columns": "atom | place at x = 0, in Å from the defect's middle | move to x = 1, in Å | moments at x = 0 and 1, in μB | Bader charges likewise", "nearest_atoms": ["O1 | 1.14 0.65 1.55 | 0.00 0.01 0.00 | 0.00 0.00 | -1.32 -1.32", "O2 | -2.80 -0.46 -1.42 | 0.00 -0.01 0.01 | 0.00 0.00 | -0.73 -0.73", "O3 | 0.78 -0.41 -0.47 | -0.02 0.01 0.01 | 0.00 0.00 | -1.33 -1.33", "O4 | -3.07 -0.08 -2.76 | -0.01 -0.01 0.01 | 0.00 0.00 | -0.71 -0.71", "Hf1 | 1.73 -1.30 1.15 | 0.00 0.00 0.00 | 0.00 0.00 | 2.77 2.77", "Zr1 | 1.42 1.18 -1.58 | 0.00 0.00 -0.01 | 0.00 0.00 | 2.73 2.73", "Hf2 | -0.81 1.24 1.24 | 0.00 0.00 0.00 | 0.00 0.00 | 2.75 2.75", "Zr2 | -3.86 1.34 -1.38 | 0.00 0.00 0.00 | 0.00 0.00 | 2.71 2.71", "Zr3 | 1.39 1.20 3.56 | 0.00 0.00 0.00 | 0.00 0.00 | 2.72 2.71", "Zr4 | -0.88 -1.40 -1.29 | 0.00 0.00 0.00 | 0.00 0.00 | 2.73 2.72", "O5 | -0.37 0.21 -2.44 | -0.01 0.00 0.00 | 0.00 0.00 | -1.35 -1.35", "O6 | 2.30 -0.61 3.18 | 0.00 0.00 0.00 | 0.00 0.00 | -1.35 -1.35", "O7 | 0.19 -2.69 -0.14 | 0.00 0.00 0.00 | 0.00 0.00 | -1.35 -1.35", "O8 | 0.19 2.46 -0.21 | 0.00 0.00 0.00 | 0.00 0.00 | -1.41 -1.41", "Zr5 | 4.05 -1.48 -1.50 | 0.00 0.00 0.01 | 0.00 0.04 | 2.74 2.71", "O9 | 4.95 0.22 -2.22 | -0.03 0.00 -0.01 | 0.00 0.02 | -1.37 -1.39", "Zr6 | 4.06 3.59 -1.49 | -0.01 -0.01 -0.01 | 0.00 0.03 | 2.74 2.72", "O10 | 6.15 0.23 0.32 | -0.03 -0.03 0.02 | 0.00 0.01 | -1.39 -1.39", "Hf3 | 4.40 1.21 -4.03 | 0.06 -0.01 0.04 | 0.00 0.10 | 2.78 2.72", "O11 | 2.80 2.22 -5.31 | 0.00 0.02 -0.01 | 0.00 0.00 | -1.39 -1.39", "O12 | 6.17 0.21 -4.73 | -0.03 -0.08 -0.11 | 0.00 0.03 | -1.39 -1.40", "O13 | 5.67 2.58 -2.78 | -0.09 0.14 0.03 | 0.00 0.04 | -1.39 -1.42", "Zr7 | 6.70 1.18 -1.53 | -0.02 0.03 -0.03 | 0.00 0.46 | 2.73 2.40", "Zr8 | 9.34 -1.47 -1.49 | -0.02 0.01 -0.01 | 0.00 0.03 | 2.73 2.71", "O14 | 7.57 -0.50 -2.23 | 0.02 -0.03 -0.01 | 0.00 0.01 | -1.37 -1.39"]}, "curves_in_HSE06": {"columns": "x | Q in u½Å | the cell's energy in eV above its own minimum, of O_i–O_i(-2) | of O_i–O_i(-3). Brackets mark a point that the curve leaves out, as one charge's electrons are changing their state there or before it, and a dash one that wasn't obtained.", "points": ["-2.10 | -3.64 | 2.609 | (2.684)", "-1.56 | -2.69 | 1.406 | (1.508)", "-1.03 | -1.77 | 0.604 | (0.727)", "-0.50 | -0.86 | 0.142 | (0.276)", "0.00 | 0.00 | 0.000 | (0.124)", "0.25 | 0.43 | 0.035 | (0.111)", "0.50 | 0.86 | 0.140 | 0.067", "0.75 | 1.30 | 0.314 | 0.020", "1.00 | 1.73 | 0.558 | 0.000", "1.69 | 2.92 | 1.590 | 0.199", "2.17 | 3.75 | 2.637 | 0.621", "2.71 | 4.69 | 4.133 | 1.414", "3.27 | 5.65 | 6.038 | 2.613"]}, "host_crystal": {"primitive_cell_Å": ["0.0000 5.0511 0.0000", "-0.0077 0.0000 5.0781", "5.2654 0.0000 -0.0080"], "supercell_matrix": [[-2, 1, -1], [1, -2, -1], [-1, -2, 1]], "nearest_image_Å": 12.5, "means_over_directions_in_r²SCAN": {"optical_permittivity": 4.88, "static_permittivity": 23.6, "mean_longitudinal_optical_phonon_meV": 83}, "masses_of_one_band_and_valley_in_HSE06": {"electron": {"density_of_states": 1.8, "harmonic_mean": 1.8}, "hole": {"density_of_states": 2.5, "harmonic_mean": 1.7}}}, "notes_on_the_results": {"notes_with_values_in_HSE06_unless_they_name_another_method": ["O_i–O_i(-2) is never the lowest charge (a negative U), by at least 0.07 eV: 0 and -4 are equal at 2.21 eV from the valence band's edge.", "At the other charge's structure O_i–O_i(-2) has a lower electronic state than the one whose values are given: by 0.18 eV in r²SCAN (net spin 0 μB).", "This O_i–O_i(-3) lies 3.04 eV above the lowest that was found at that charge, and so is metastable. The level between the two charges' lowest states is at 2.65 eV from the valence band's edge.", "O_i–O_i(-3) is never the lowest charge (a negative U), by at least 0.51 eV: 0 and -4 are equal at 2.21 eV from the valence band's edge.", "In HSE06 the level lies outside the gap, so one of the two charges would give up its carrier to a band.", "In r²SCAN an atom ended over 0.25 Å from its start, so the values are for another structure than HSE06's.", "In r²SCAN an atom moves by over 0.6 Å, so one straight vibration describes the change only roughly.", "With no defect, this host traps electrons in HSE06, and this level is little deeper than that, if at all. "]}, "run_times": ["HSE06 relaxation and search for lower electronic states in our DFT code, 4 runs (146 atoms): 26 to 61 s each on one H100.", "HSE06 in our DFT code: both charges' relaxations, the points of both curves, and the searches for lower electronic states (146 atoms): 246 s on one H100.", "HSE06 relaxation of the perfect supercell, and band edges in the primitive cell, in our DFT code (144 atoms): 24 s on one H200.", "HSE06 electron–phonon couplings with the band edges in our DFT code (146 atoms): 115 s on one H100.", "DD-r²SCAN in our DFT code: both charges' relaxations, the points of both curves, and the searches for lower electronic states (146 atoms): 257 s on one H100.", "DD-r²SCAN relaxation of the perfect supercell, and band edges in the primitive cell, in our DFT code (144 atoms): 24 s on one H200.", "HISS in our DFT code: both charges' relaxations, the points of both curves, and the searches for lower electronic states (146 atoms): 341 s on one H100.", "HISS relaxation of the perfect supercell, and band edges in the primitive cell, in our DFT code (144 atoms): 34 s on one H200.", "r²SCAN in our DFT code: both charges' relaxations, the points of both curves, and the searches for lower electronic states (146 atoms): 1,776 s on 32 vCPUs (AMD EPYC 9755).", "r²SCAN relaxation of the perfect supercell, and band edges in the primitive cell, in our DFT code (144 atoms): 17 s on 32 vCPUs (AMD EPYC)."]}